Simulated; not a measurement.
{"formula": "Cs2Pb(CO3)2", "space_group": "R-3m", "property": "spin–orbit splittings at the band edges", "method": {"name": "r²SCAN with spin–orbit coupling", "program": "dft", "known_error": "In our tests on 11 semiconductors with no atom heavier than tellurium, r²SCAN's split-off energies were typically 5% under the measured ones (in Carrier and Wei, arXiv:cond-mat/0403409), while its gaps are usually too narrow, and its spin splittings have had only one test against measurement (Sakano et al., arXiv:1205.3005)."}, "notes": ["The bands, and so the gap, were made self-consistent with spin–orbit coupling, with no atom moved.", "The crystal has an inversion, which with time reversal keeps every level twofold, so no band's spins are split.", "Coordinates of k are in the reciprocal axes of the conventional cell.", "The remaining notes are on the crystal's structure and ground state.", "The gap in r²SCAN is typically 20 to 30% too narrow, by our tests.", "With spin–orbit coupling a gap in r²SCAN is usually too narrow, so it needn't be nearer the real one than the gap without."], "values": {"r²SCAN_gap_without_the_coupling_eV": 4.06, "r²SCAN_gap_with_the_coupling_eV": 3.61, "valence_top_at": "Γ", "conduction_bottom_at": "zone-boundary point k = (0.5, 0, 0.5)", "valence_spin_splitting_meV": 0, "valence_spin_splitting_coefficient_α_eV_Å": 0, "conduction_spin_splitting_meV": 0, "conduction_spin_splitting_coefficient_α_eV_Å": 0}, "structure": {"cell": {"a": 5.794, "c": 20.062}, "sites": [["Cs", "6c", 0, 0, 0.2116], ["Pb", "3a", 0, 0, 0], ["C", "6c", 0, 0, 0.4073], ["O", "18h", 0.1288, 0.8712, 0.5919]], "relaxed_in": "r²SCAN", "starting_structure": "a calculated one, made by putting other elements into a structure from the Materials Project or the Crystallography Open Database and relaxing it with the learned potential PET-OMat"}, "ground_state": {"method": "r²SCAN", "program": "dft", "energy_above_hull_meV_per_atom": 31, "magnetic_order": "none"}, "notes_on_the_results": {"notes": ["Without the coupling, the conduction edge at the zone-boundary point k = (0.5, 0, 0.5) has three levels within 1.85 eV. With it, the second pair of levels there lies 1.57 eV higher than the first, and the third 2.47 eV higher. The closest fit to one threefold level has a split-off energy of 1.41 eV. That doesn't count as a value, since levels so far apart may be unrelated, and fit by chance.", "Without the coupling, the valence edge isn't a threefold level that lies clear of the other bands, so it gets no split-off energy."]}, "run_times": {"this_property": ["r²SCAN+SOC single point with band energies (11 atoms, 4×4×4 k-mesh, with a search for the band edges over many further k-points): 4 s on 16 vCPUs (AMD EPYC)."]}}